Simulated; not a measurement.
{"formula": "LaIrSi", "space_group": "P2_13", "property": "dilute substitutional solute", "of": {"solute": "B", "on_the_site_of": "Si"}, "method": {"name": "r²SCAN supercell, relaxed in a fixed cell and corrected for its strain", "program": "dft", "known_error": "In pure non-magnetic metals, plain r²SCAN missed 22 measured heats of solution by 0.13 eV on average and up to 0.5, 32 changes of volume by 0.6 Å³ and up to 3.8, with transition metals' the worst, and 18 bindings with a vacancy by 0.07 eV and up to 0.2, and all three heats at saturation were 0.3 to 0.7 eV too high; no compound was checked."}, "notes": ["One atom of B took the place of one of Si in a supercell of 48 atoms that repeats every 11.1 Å, and the atoms were relaxed in the fixed cell.", "The values leave out spin–orbit coupling."], "caution": "The crystal's structure or ground state is in some doubt; see the notes after the results.", "values": {"replaces": "Si", "heat_of_solution_from_its_element_eV": -0.35, "chemical_potential_of_the_replaced_atom_for_that_heat_from_its_element_eV": -1.7, "heat_of_solution_at_saturation_eV": 0.39, "change_of_volume_Å3_per_solute_atom": -11.3}, "structure": {"cell": {"a": 6.413}, "sites": [["La", "4a", 0.1114, 0.1114, 0.1114], ["Ir", "4a", 0.8245, 0.8245, 0.8245], ["Si", "4a", 0.4068, 0.4068, 0.4068]], "relaxed_in": "r²SCAN", "starting_structure": "a measured one from the Crystallography Open Database"}, "ground_state": {"method": "r²SCAN", "program": "dft", "energy_above_hull_meV_per_atom": 0, "magnetic_order": "none"}, "notes_on_the_results": {"notes": ["Its heat of solution on Si is −0.35 eV, counted from α-rhombohedral B (space group R-3m), so dissolving it gives off heat. That is for the growth of the host that favours the solute most, with a chemical potential, counted from the element at 0 K, of −1.70 eV for Si, in equilibrium with solid LaIr from Alexandria. At saturation the heat on Si is 0.39 eV, with chemical potentials, counted from the elements at 0 K, of −0.67 eV for B and −1.64 eV for Si, in equilibrium with solid LaB₄ from the Materials Project, solid La₅Ir₃ from the Materials Project and solid LaIr₂B₂ (structure by analogy). That heat depends on how stable solid LaIr₂B₂ really is, for which only a predicted structure was used. The higher the heat at saturation, the less dissolves there. The other elements' sites weren't calculated, and may be cheaper.", "Relaxing moves the nearest atoms: 3 Ir by 0.25 Å inwards. The B stays on the site, and as nearest neighbours has 3 Ir at 2.08 Å. By the cell's stress and the host's bulk modulus, each atom of B would shrink the crystal by 11.3 Å³, or 52% of a mean atom's volume. For the fixed cell's strain, 0.03 eV has been taken off its energy there. This state has no moments, and no run started with one on the solute.", "No site between the atoms was calculated, and B usually prefers one in a metal. The cell was relaxed again after the B had been pushed 0.3 Å off its place, so that no symmetry could hold it. That gained no more than 0.02 eV. A lower form may still have been missed. Zero-point motion and the entropy of vibrations are left out.", "The remaining notes are on the crystal's structure and ground state.", "Learned potentials relaxed some other structures of this formula and put them higher, and DFT didn't calculate them, so one may still be lower."]}, "run_times": {"this_property": ["Choice of a supercell: 2 s on 16 vCPUs (AMD EPYC).", "r²SCAN single point, 5 runs: from 13 s (12 atoms, 864 k-points) to 2.0 min (48 atoms, 6×6×6 k-mesh) on 16 vCPUs (AMD EPYC), summing to 3.6 min.", "r²SCAN relaxation in a fixed cell, 3 runs (48 atoms, 3×3×3 k-mesh): from 34 s (5 steps) to 2.1 min (7 steps) on 16 vCPUs (AMD EPYC), summing to 3.4 min.", "Together these used 1.9 vCPU-hours.", "Its runs, timed or not, include those on the perfect crystal, but not any shared ones behind its elements' energies and its competing phases."]}}